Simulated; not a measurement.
{"formula": "Tl4PuCl7", "space_group": "C2/m", "property": "band gap", "method": {"name": "HSE06, without phonons or spin–orbit coupling", "program": "dft", "known_error": "We have no test on such magnets, and in our tests on four magnetic dioxides of actinides HSE06 missed the measured gap by 0.3 eV on average."}, "notes": ["Whether the gap is direct is judged in the zone of the magnetic cell, which is twice as large as the crystal's primitive cell and folds its bands.", "Spin–orbit coupling, which is left out, splits a partly filled f shell, and may change this gap markedly.", "The remaining notes are on the crystal's structure and ground state.", "A partly filled 5f shell has several states in r²SCAN, and a calculation can end in one that is up to 0.1 eV per atom above the lowest, with another gap and another ranking of the magnetic orders.", "r²SCAN puts the filled 5f levels of plutonium too high and the empty ones too low, so the real gap may be much wider than r²SCAN's, as it was by 1.5 to 2 eV in our tests of three dioxides.", "r²SCAN+rVV10 can choose the wrong magnetic order, or give one to a crystal that really has none."], "caution": "The crystal's structure or ground state is in some doubt; see the notes after the results.", "values": {"band_gap_eV": 3.64, "gap_type": "indirect, but nearly direct", "least_direct_gap_eV": 3.66, "band_gap_with_spin_orbit_eV": null}, "structure": {"cell": {"a": 19.511, "b": 5.42, "c": 7.121, "beta": 103.71}, "sites": [["Tl", "4i", 0.2941, 0, 0.7877], ["Tl", "4i", 0.4156, 0, 0.3708], ["Pu", "2a", 0, 0, 0], ["Cl", "2b", 0, 0.5, 0], ["Cl", "4i", 0.0775, 0, 0.3638], ["Cl", "4i", 0.1243, 0, 0.891], ["Cl", "4i", 0.271, 0, 0.3462]], "relaxed_in": "r²SCAN+rVV10", "starting_structure": "a calculated one from the Alexandria database"}, "ground_state": {"method": "r²SCAN+rVV10", "program": "dft", "energy_above_hull_meV_per_atom": 82, "band_gap_eV": 1.05, "band_gap_with_spin_orbit_eV": 0.92, "magnetic_order": "antiferromagnetic"}, "notes_on_the_results": {"notes": ["HSE06 with spin–orbit coupling isn't set up here for magnets. The change that the coupling makes in r²SCAN+rVV10 would leave a gap of 3.51 eV, but what it does to this partly filled shell there needn't hold in HSE06.", "The remaining notes are on the crystal's structure and ground state.", "The ground state's moments on plutonium are the spins alone, without the orbital moments that spin–orbit coupling brings. The real moments on plutonium, and their order, may be quite different, or they may vanish."]}, "run_times": {"this_property": ["HSE06 single point with band energies, 2 runs (24 atoms, 12 k-points, bands at 9 k-points, spin-polarised): 12 to 15 min each on 32 vCPUs (Intel Xeon).", "PBEsol+U single point, 2 runs (24 atoms, 6 k-points, spin-polarised): 32 to 67 s each on 4 vCPUs (Intel Xeon).", "PBEsol+U search for the lowest filling of the orbitals (24 atoms, 6 k-points, spin-polarised, light settings): 3.5 min on 4 vCPUs (Intel Xeon).", "Together these used 15 vCPU-hours."]}}